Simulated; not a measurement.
{"formula": "YbB2O4", "space_group": "Pbcn", "property": "band gap", "method": {"name": "HSE06, without phonons or spin–orbit coupling, but for the values that name the coupling", "program": "dft", "known_error": "In our tests on two compounds of divalent ytterbium, HSE06's gap without spin–orbit coupling was 0.3 and 0.85 eV narrower than the measured one."}, "notes": ["The change that spin–orbit coupling makes to the gap is from HSE06 made self-consistent with it.", "HSE06 puts ytterbium's filled 4f levels too high, so a gap that starts from them is too narrow, and far too narrow with the coupling.", "The remaining notes are on the crystal's structure and ground state.", "r²SCAN binds trivalent Yb too weakly, by about 0.6 eV for each Yb atom beyond its usual error, and divalent YbCl₂ by 0.4, in our tests against measurement."], "caution": "The crystal's structure or ground state is in some doubt; see the notes after the results.", "values": {"band_gap_eV": 2.12, "gap_type": "direct", "valence_top_at": "Γ", "conduction_bottom_at": "Γ", "least_direct_gap_eV": 2.12, "band_gap_with_spin_orbit_eV": 1.5, "least_direct_gap_with_spin_orbit_eV": 1.5}, "structure": {"cell": {"a": 11.636, "b": 4.292, "c": 6.257}, "sites": [["Yb", "4c", 0, 0.2254, 0.25], ["B", "8d", 0.1927, 0.3277, 0.6281], ["O", "8d", 0.0867, 0.2268, 0.5917], ["O", "8d", 0.2082, 0.3497, 0.1508]], "relaxed_in": "r²SCAN", "starting_structure": "a guess, made by putting other elements into another crystal's structure, and relaxing or resizing it with learned potentials"}, "ground_state": {"method": "r²SCAN", "program": "dft", "energy_above_hull_meV_per_atom": 30, "band_gap_eV": 0.0, "band_gap_with_spin_orbit_eV": 0.0, "magnetic_order": "none"}, "notes_on_the_results": {"notes": ["The structure was relaxed as a metal's, since r²SCAN leaves it no gap.", "The remaining notes are on the crystal's structure and ground state.", "r²SCAN puts ytterbium's filled 4f states too high, which often closes a gap. In that functional the crystal's electrons nearly fill whole bands, so the real one may well be a semiconductor.", "Spin–orbit coupling takes the ground state's density of states at the Fermi level from 0.09 to 2.66 per eV per atom. So large a change may come from a sharp peak, and is then unreliable."]}, "run_times": {"this_property": ["HSE06 single point with band energies, 3 runs (28 atoms): from 3.7 min (30 k-points, bands at 8 k-points) to 4.3 min (64 k-points, bands at 2 k-points) on 16 vCPUs (Intel Xeon), summing to 12 min.", "HSE06+SOC single point with band energies (28 atoms, 30 k-points, bands at 1 k-point): 18 min on 16 vCPUs (Intel Xeon).", "Together these used 7.9 vCPU-hours."]}}